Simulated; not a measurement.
{"formula": "Tl3Mn2CrS6", "space_group": "C2/m", "property": "band gap", "method": {"name": "HSE06, without phonons or spin–orbit coupling", "program": "dft", "known_error": "In our tests HSE06 left no gap in two magnets that are measured to have one of about 1 eV or more."}, "notes": ["The calculation keeps the crystal's symmetry, so it could miss a gap that needs orbitals or charges to order, or atoms to pair.", "The remaining notes are on the crystal's structure and ground state.", "Without a U, r²SCAN can turn an insulating sulfide or selenide with moments into a metal, as r²SCAN did GaV₄S₈ in our tests, though most such metals had no gap in HSE06 either.", "r²SCAN can give a metal moments that are too large, or that the real one lacks, and can choose the wrong order."], "values": {"band_gap_eV": 0.0}, "structure": {"cell": {"a": 6.271, "b": 10.926, "c": 7.624, "beta": 105.82}, "sites": [["Tl", "2a", 0, 0, 0], ["Tl", "4g", 0, 0.3327, 0], ["Mn", "4h", 0, 0.1663, 0.5], ["Cr", "2d", 0, 0.5, 0.5], ["S", "4i", 0.2315, 0, 0.6794], ["S", "8j", 0.2244, 0.3356, 0.6757]], "relaxed_in": "r²SCAN", "starting_structure": "a calculated one from the Alexandria database"}, "ground_state": {"method": "r²SCAN", "program": "dft", "energy_above_hull_meV_per_atom": 22, "band_gap_eV": 0.0, "band_gap_with_spin_orbit_eV": 0.0, "magnetic_order": "ferromagnetic"}, "notes_on_the_results": {"notes": ["It isn't counted as a half-metal in HSE06: the minority spin has a gap of 0.87 eV, but the Fermi level lies at or beyond its lower edge."]}, "run_times": {"this_property": ["HSE06 single point with band energies (12 atoms, 80 k-points, bands at 15 k-points, spin-polarised): 51 s on 16 vCPUs (AMD EPYC).", "HSE06 single point with band energies (12 atoms, 80 k-points, bands at 15 k-points, spin-polarised): 37 s on 32 vCPUs (AMD EPYC).", "PBEsol+U single point, 6 runs (12 atoms, 12 k-points, spin-polarised): 7 to 17 s each on 4 vCPUs (Intel Xeon), summing to 74 s.", "PBEsol+U search for the lowest filling of the orbitals (12 atoms, 12 k-points, spin-polarised, light settings): 17 s on 4 vCPUs (Intel Xeon).", "Together these used 39 vCPU-minutes."]}}